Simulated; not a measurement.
{"title": "First ligand exchange, on Si(111), with one OH on each top Si atom: SiMe₃(NMe₂) binds at O–H and loses NMe₂ as HNMe₂", "sort": "first ligand exchange", "process": "Steps of this sort occur in an inhibitor's adsorption for area-selective deposition. These molecules and this surface are one of many combinations that were calculated for comparison, and need not be a working process.", "equation": "O–H* + SiMe₃(NMe₂) → O–SiMe₃* + HNMe₂", "notation": "A star marks what is bound to the surface. Me is methyl and NMe₂ is dimethylamido.", "surface": "Si(111), with one OH on each top Si atom", "molecules": ["SiMe₃(NMe₂), (dimethylamino)trimethylsilane (DMATMS)", "HNMe₂, dimethylamine"], "series": [{"series": "on several surfaces: SiMe₃(NMe₂) binds at X–H and loses NMe₂ as HNMe₂", "what_changes": "the surface", "here": "Si(111), with one OH on each top Si atom"}], "method": {"slab": "The slab was cut from the bulk crystal, with 3 bilayers and an H-capped back. The lowest bilayer and its H are held. The best arrangements from annealing with the learned potential PET-MAD-S were at most 0.01 eV lower in DFT. The cell has r²SCAN+rVV10's own lattice constants. The full, ordered layer is an idealised ending. For this record DFT relaxed all but the 27 held atoms of the slab's 81 (Si₅₄H₁₈O₉), in a periodic cell of 11.53 by 11.53 Å at 120° (1.15 nm²) that is 30 Å high.", "dft": "Plane-wave PAW DFT in our DFT code, with a cutoff of 540 eV (around which the plane waves fade out), a 2×2 mesh of k-points shifted from Γ by 0.5 and 0.5 of a step, Gaussian smearing of 0.01 eV and a dipole correction. Each gas is one molecule in a box, at the same cutoff. Structures were converged on r²SCAN+rVV10's own forces, to 0.03 eV/Å unless a doubt says otherwise, by our optimiser, in which a learned potential only chooses the next point. Each energy is then a single point with a search for lower electronic states, magnetic ones included. The values in HSE06-D3(BJ), rev-vdW-DF2, RPBE and ωB97M-V are such single points on r²SCAN+rVV10's structures, and not those methods' own minima or saddles. RPBE has no dispersion term, so can put a state that dispersion binds, as it does a large adsorbed molecule, far too high.", "search": "Paths were searched with the potential PET-MAD (PET-MAD-S 1.6, learned from r²SCAN without spin), with D3(BJ) added. From 1 choice of reacting atoms it relaxed 213 poses with the bonds half made, tried to climb from 25 of them to saddles, and drove the bonds from 20 other starts, and found 19 paths, repeats included. A second learned potential made 134 further searches for saddles and relaxed 200 poses of the adsorbed gas. 3 of the lowest paths were then tried in DFT. The record gives one that runs downhill from the gas if there is one, and otherwise the lowest, preferring those without side reactions. Each saddle has a negative curvature in DFT, and was followed down on both sides. A lower path, or another reaction altogether, may exist. Any barrier between the gas and the path's start wasn't searched for in DFT.", "clusters": "A value “on a cluster” is the slab's in ωB97M-V, plus the named method's less ωB97M-V's on C5H19NOSi2, which is cut from each structure around the reacting atoms, with H on its 3 cut bonds. A gas is its own cluster. Those runs are our DFT code's, all-electron and scalar-relativistic, with the functionals in x2c-TZVPPall with added diffuse functions, and with no counterpoise correction. CCSD(T) is on restricted Hartree–Fock orbitals, with a frozen core and frozen natural orbitals, in x2c-TZVPPall, and MP2 adds the step to x2c-QZVPPall with diffuse functions, without extrapolating. Whatever the cluster leaves out, such as most of a molecule's binding by dispersion, stays the hybrid's. As a test of the cut, the change from r²SCAN+rVV10 to ωB97M-V in the barrier differs by 0.00 eV between cluster and slab, or 0% of that value.", "zero_point_terms": "They are harmonic, from the vibrations of 10 atoms at and around the reacting bonds, with all the others held. Each is for r²SCAN+rVV10's own states, and needn't suit a method whose value is between others. None is given for a value whose free molecule isn't wholly among those atoms. ", "warnings": "The optimiser's points go through the program's interface for dynamics, which can warn of a trajectory's energy whenever the search jumps to an unrelated structure. A real change of electronic state at a given structure shows against its single point, and is then listed as a doubt."}, "known_errors": ["This sort of step missed our check against measurements. Against 4 measured apparent activation energies, of silanes with silica's OH and of water with Al–CH₃, with zero-point terms added, r²SCAN+rVV10 was off by 0.27 eV on average (31% of their mean size), and too low in 2. On the same structures the error was 0.26 eV (30%) in HSE06-D3(BJ), 0.28 eV (33%) in rev-vdW-DF2, 0.48 eV (56%) in RPBE. Of 5 differences over 0.3 eV between those cases, r²SCAN+rVV10 had the right sign in 3, and was off by 0.45 eV (55%) on average. One reference was measured in supercritical CO₂, and one is our slope through two measured rates. No barrier of a metal precursor, or on a nitride, was checked. As a rough test of energies, one molecule's ligand exchanges in r²SCAN+rVV10 released this share of a whole cycle's measured heat, which includes the film's condensation: 72% for Al₂O₃.", "In 97 random steps of this kind, searched with one potential, a second search with twice the tries found a path more than 0.1 eV lower, or one with no barrier, in 16, where barriers averaged 0.9 eV. Three slower ones hadn't ended, and neither search can find a mechanism that wasn't among its routes.", "On our structures, mostly of non-metals, VASP's single points repeated 133 of r²SCAN+rVV10's barriers to 0.008 eV on average (1% of their mean size), and 159 reaction energies to 0.012 eV (1%). A finer k-mesh moved such values by under 0.01 eV on average (under 1%), and by 0.17 eV at most.", "Energies are electronic ones, extrapolated to no smearing, with no zero-point, thermal or entropy terms and no spin–orbit coupling. They hold for this slab and coverage, and the slab's size wasn't varied for this case."], "reacting_bonds": {"site_and_mechanism": "at an OH bonded to one Si, with that group's own hydrogen", "bonds_to_form": ["H73–N96", "Si82–O72"], "bonds_to_break": ["O72–H73"], "bonds_free_to_break_or_stay": ["Si82–N96"]}, "outcome": "Two saddles were found on the path.", "values": [{"quantity": "barrier", "definition": "The energy of saddle 1 less that of the path's start. It's the path's largest rise from a minimum to a later saddle. In rev-vdW-DF2 and RPBE, another of the path's saddles or minima gives a larger value, which is the one given.", "eV": {"r²SCAN+rVV10": 0.48, "CCSD(T) on a cluster": 0.46, "HSE06-D3(BJ)": 0.54, "rev-vdW-DF2": 0.5, "RPBE": 1.08, "ωB97M-V": 0.43}, "agreement": "The slab's 4 methods with dispersion span 0.11 eV, or 23% of r²SCAN+rVV10's value.", "zero_point_term_to_add_eV": {"r²SCAN+rVV10": 0.05}}, {"quantity": "saddle's energy from the gas", "definition": "The energy of saddle 1 less that of the reactants apart. It's negative where the saddle lies below the gas's level. In rev-vdW-DF2 and RPBE, another of the path's saddles or minima gives a larger value, which is the one given.", "eV": {"r²SCAN+rVV10": -0.27, "CCSD(T) on a cluster": -0.26, "HSE06-D3(BJ)": -0.21, "rev-vdW-DF2": -0.21, "RPBE": 1.26, "ωB97M-V": -0.28}, "agreement": "The slab's 4 methods with dispersion agree on the sign, and span 0.07 eV, or 26% of r²SCAN+rVV10's value. RPBE, without dispersion, has the opposite sign to r²SCAN+rVV10."}, {"quantity": "reverse barrier", "definition": "The energy of saddle 1 less that of the path's end. It's the largest such rise on the way back from the path's end. In rev-vdW-DF2 and RPBE, another of the path's saddles or minima gives a larger value, which is the one given.", "eV": {"r²SCAN+rVV10": 1.0, "CCSD(T) on a cluster": 1.06, "HSE06-D3(BJ)": 1.12, "rev-vdW-DF2": 0.95, "RPBE": 1.47, "ωB97M-V": 1.02}, "agreement": "The slab's 4 methods with dispersion span 0.17 eV, or 17% of r²SCAN+rVV10's value.", "zero_point_term_to_add_eV": {"r²SCAN+rVV10": -0.01}}, {"quantity": "largest rise", "definition": "Each method's own largest rise from one state to a later one, between the reactants and the products, among the states that it calculated. In r²SCAN+rVV10 it's from the path's start to saddle 1.", "eV": {"r²SCAN+rVV10": 0.48, "CCSD(T) on a cluster": 0.46, "HSE06-D3(BJ)": 0.54, "rev-vdW-DF2": 0.5, "RPBE": 1.26, "ωB97M-V": 0.43}, "agreement": "The slab's 4 methods with dispersion span 0.11 eV, or 23% of r²SCAN+rVV10's value.", "zero_point_term_to_add_eV": {"r²SCAN+rVV10": 0.05}}, {"quantity": "adsorption energy", "definition": "The energy of the path's start less that of the reactants apart. It's negative where the gas binds, before it reacts. Only places near the reacting sites were searched.", "eV": {"r²SCAN+rVV10": -0.75, "CCSD(T) on a cluster": -0.72, "HSE06-D3(BJ)": -0.74, "rev-vdW-DF2": -0.72, "RPBE": 0.17, "ωB97M-V": -0.71}, "agreement": "The slab's 4 methods with dispersion agree on the sign, and span 0.04 eV, or 5% of r²SCAN+rVV10's value. RPBE, without dispersion, has the opposite sign to r²SCAN+rVV10."}, {"quantity": "reaction energy", "definition": "The energy of the products apart less that of the reactants apart. It's negative where the step releases energy. The surface after was relaxed from this path's end, and may not be in its lowest form.", "eV": {"r²SCAN+rVV10": -0.86, "CCSD(T) on a cluster": -0.9, "HSE06-D3(BJ)": -0.95, "rev-vdW-DF2": -0.8, "RPBE": -0.38, "ωB97M-V": -0.89}, "agreement": "The slab's 4 methods with dispersion agree on the sign, and span 0.15 eV, or 17% of r²SCAN+rVV10's value. RPBE, without dispersion, has the same sign as r²SCAN+rVV10."}, {"quantity": "reaction energy before anything leaves", "definition": "The energy of the path's end less that of the reactants apart.", "eV": {"r²SCAN+rVV10": -1.27, "CCSD(T) on a cluster": -1.31, "HSE06-D3(BJ)": -1.33, "rev-vdW-DF2": -1.17, "RPBE": -0.21, "ωB97M-V": -1.3}, "agreement": "The slab's 4 methods with dispersion agree on the sign, and span 0.16 eV, or 13% of r²SCAN+rVV10's value. RPBE, without dispersion, has the same sign as r²SCAN+rVV10."}, {"quantity": "desorption energy of what leaves", "definition": "The energy of the products apart less that of the path's end. It includes the surface's relaxation afterwards, and no barrier to it was searched for.", "eV": {"r²SCAN+rVV10": 0.41, "CCSD(T) on a cluster": 0.42, "HSE06-D3(BJ)": 0.38, "rev-vdW-DF2": 0.37, "RPBE": -0.17, "ωB97M-V": 0.42}, "agreement": "The slab's 4 methods with dispersion agree on the sign, and span 0.05 eV, or 12% of r²SCAN+rVV10's value. RPBE, without dispersion, has the opposite sign to r²SCAN+rVV10."}], "notes": ["A separate search over sites and conformers found no product of this equation alone that lies more than 0.05 eV below this path's.", "No rate is given, since the barrier or the vibrations that were calculated don't support one."], "states": {"about": "All of these are r²SCAN+rVV10's, unless a key names another method. An atom's number is its place in the cell, and a bonded neighbour is any atom within about 1.3 times the sum of the covalent radii, which at a saddle can be a mere contact. Energies count from the surface before the step, with any arriving gas far away. An imaginary wavenumber is from DFT's curvature along a direction that the optimiser's model gave, so its size is a lower limit. Stiff vibrations are the harmonic ones above 1300 cm⁻¹, of the atoms around the reacting bonds alone. Bader's charges are left out where their basins were doubtful, and on a slab with covalent bonds between like atoms, where their signs can mislead. Löwdin's are on another scale, and are too positive by the electrons that their orbitals miss, as their mean shows. A slab's gap and edges are those of the whole thin slab at its k-points, surface states and underside included, so they aren't the material's own. Those points omit Γ, so they can overstate even the slab's gap, and serve only to compare states. Where a molecule has no bound empty level, its LUMO is a state of its box. The dipole is the whole cell's, and is positive where its positive end is on top.", "in_order": [{"state": "the surface before the step", "is": "a minimum", "lengths_Å": {"O72–H73": 0.96}, "stiff_vibrations_per_cm": [3800], "bonded_neighbours_Å": {"O72": "H73 0.96, Si50 1.67", "H73": "O72 0.96"}, "loewdin_charges_e": {"O72": -0.75, "H73": 0.43, "mean of all atoms": 0.04}, "gap_eV": {"r²SCAN+rVV10": 1.3, "HSE06-D3(BJ)": 1.74}, "band_edges_from_the_vacuum_eV": {"r²SCAN+rVV10": {"highest_filled": -4.54, "lowest_empty": -3.24}, "HSE06-D3(BJ)": {"highest_filled": -4.88, "lowest_empty": -3.15}}, "dipole_e_Å": 0.24}, {"state": "the arriving gas", "is": "a molecule of SiC₅H₁₅N", "lengths_Å": {"Si82–N96": 1.73}, "bonded_neighbours_Å": {"Si82": "N96 1.73, C87 1.87, C83 1.87, C91 1.88", "N96": "C97 1.45, C95 1.45, Si82 1.73"}, "loewdin_charges_e": {"Si82": 1.33, "N96": -0.48, "mean of all atoms": 0.03}, "homo_lumo_gap_eV": {"r²SCAN+rVV10": 4.76, "HSE06-D3(BJ)": 5.13}}, {"state": "the path's start", "is": "a minimum", "energy_eV": -0.75, "lengths_Å": {"H73–N96": 1.63, "Si82–O72": 3.41, "O72–H73": 1.03, "Si82–N96": 1.77}, "stiff_vibrations_per_cm": [2565], "bonded_neighbours_Å": {"O72": "H73 1.03, Si50 1.65", "H73": "O72 1.03", "Si82": "N96 1.77, C91 1.86, C83 1.87, C87 1.87", "N96": "C97 1.47, C95 1.47, Si82 1.77"}, "loewdin_charges_e": {"O72": -0.78, "H73": 0.36, "Si82": 1.31, "N96": -0.44, "mean of all atoms": 0.04}, "gap_eV": {"r²SCAN+rVV10": 1.29, "HSE06-D3(BJ)": 1.73}, "dipole_e_Å": 0.53}, {"state": "saddle 1", "is": "a saddle", "energy_eV": -0.27, "lengths_Å": {"H73–N96": 1.04, "Si82–O72": 2.4, "O72–H73": 1.78, "Si82–N96": 1.87}, "angles_deg": {"O72–H73–N96": 125, "Si82–N96–H73": 99, "H73–O72–Si82": 64, "N96–Si82–O72": 71}, "imaginary_wavenumber_per_cm": 74, "stiff_vibrations_per_cm": [1484, 3129], "bonded_neighbours_Å": {"O72": "Si50 1.59", "H73": "N96 1.04", "Si82": "C91 1.86, C83 1.87, C87 1.89, N96 1.87", "N96": "H73 1.04, C97 1.48, C95 1.48, Si82 1.87"}, "loewdin_charges_e": {"O72": -0.88, "H73": 0.35, "Si82": 1.32, "N96": -0.29, "mean of all atoms": 0.04}, "gap_eV": {"r²SCAN+rVV10": 1.26, "HSE06-D3(BJ)": 1.7}, "dipole_e_Å": 0.81}, {"state": "intermediate 1", "is": "a minimum", "energy_eV": -0.4, "lengths_Å": {"H73–N96": 1.02, "Si82–O72": 1.86, "O72–H73": 2.17, "Si82–N96": 1.94}}, {"state": "saddle 2", "is": "a saddle", "energy_eV": -0.31, "lengths_Å": {"H73–N96": 1.02, "Si82–O72": 1.76, "O72–H73": 2.18, "Si82–N96": 2.09}, "angles_deg": {"O72–H73–N96": 95, "Si82–N96–H73": 105, "H73–O72–Si82": 80, "N96–Si82–O72": 80}, "imaginary_wavenumber_per_cm": 55, "stiff_vibrations_per_cm": [1484, 3467], "bonded_neighbours_Å": {"O72": "Si50 1.63, Si82 1.76", "H73": "N96 1.02", "Si82": "O72 1.76, C91 1.88, C83 1.92, C87 1.93, N96 2.09", "N96": "H73 1.02, C95 1.47, C97 1.48, Si82 2.09"}, "loewdin_charges_e": {"O72": -0.81, "H73": 0.33, "Si82": 1.34, "N96": -0.3, "mean of all atoms": 0.04}, "gap_eV": {"r²SCAN+rVV10": 1.29, "HSE06-D3(BJ)": 1.73}, "dipole_e_Å": 0.35}, {"state": "the path's end", "is": "a minimum", "energy_eV": -1.27, "lengths_Å": {"H73–N96": 1.01, "Si82–O72": 1.65, "O72–H73": 4.09, "Si82–N96": 4.15}, "stiff_vibrations_per_cm": [1477, 3495], "bonded_neighbours_Å": {"O72": "Si50 1.63, Si82 1.65", "H73": "N96 1.01", "Si82": "O72 1.65, C87 1.86, C91 1.86, C83 1.87", "N96": "H73 1.01, C95 1.45, C97 1.45"}, "loewdin_charges_e": {"O72": -0.81, "H73": 0.29, "Si82": 1.42, "N96": -0.4, "mean of all atoms": 0.04}, "gap_eV": {"r²SCAN+rVV10": 1.29, "HSE06-D3(BJ)": 1.73}, "dipole_e_Å": 0.17}, {"state": "the surface after the step", "is": "a minimum", "lengths_Å": {"Si82–O72": 1.65}, "bonded_neighbours_Å": {"O72": "Si50 1.63, Si82 1.65", "Si82": "O72 1.65, C87 1.86, C91 1.86, C83 1.87"}, "loewdin_charges_e": {"O72": -0.81, "Si82": 1.43, "mean of all atoms": 0.04}, "gap_eV": {"r²SCAN+rVV10": 1.29, "HSE06-D3(BJ)": 1.73}, "band_edges_from_the_vacuum_eV": {"r²SCAN+rVV10": {"highest_filled": -4.46, "lowest_empty": -3.17}, "HSE06-D3(BJ)": {"highest_filled": -4.79, "lowest_empty": -3.06}}, "dipole_e_Å": 0.29}, {"state": "the leaving gas", "is": "a molecule of C₂H₇N", "lengths_Å": {"H73–N96": 1.01}, "stiff_vibrations_per_cm": [1477, 3517], "bonded_neighbours_Å": {"H73": "N96 1.01", "N96": "H73 1.01, C97 1.45, C95 1.45"}, "loewdin_charges_e": {"H73": 0.31, "N96": -0.41, "mean of all atoms": 0.04}, "homo_lumo_gap_eV": {"r²SCAN+rVV10": 5.15, "HSE06-D3(BJ)": 5.6}}]}, "structures": {"about": "Positions in Å of the reacting groups and the atoms that hold them, with the vacuum along +z. The slab is periodic in its plane, so two bonded atoms may be printed a cell apart. The minima and saddles are r²SCAN+rVV10's.", "the path's start": "Si50 5.76 7.65 14.60; O72 5.72 7.18 16.19; H73 5.83 7.76 17.03; Si82 5.36 7.10 19.58; C83 6.16 5.47 19.17; H84 7.25 5.50 19.20; H85 5.85 4.72 19.90; H86 5.86 5.10 18.19; C87 5.69 7.53 21.37; H88 6.76 7.54 21.60; H89 5.23 6.79 22.03; H90 5.28 8.50 21.64; C91 3.53 7.02 19.25; H92 3.00 7.87 19.68; H93 3.12 6.12 19.70; H94 3.31 6.99 18.18; C95 5.37 9.65 18.59; N96 6.05 8.35 18.53; C97 7.50 8.54 18.62; H98 4.30 9.53 18.42; H99 5.75 10.30 17.80; H100 5.53 10.16 19.55; H101 8.02 7.59 18.46; H102 7.81 8.96 19.59; H103 7.82 9.23 17.84", "saddle 1": "Si50 5.79 7.81 14.74; O72 5.85 8.00 16.32; H73 6.84 9.18 17.22; Si82 5.86 7.76 18.70; C83 6.74 6.20 18.17; H84 7.62 6.49 17.59; H85 7.04 5.58 19.01; H86 6.07 5.65 17.51; C87 6.09 7.79 20.58; H88 7.12 7.61 20.90; H89 5.49 6.97 21.00; H90 5.74 8.70 21.06; C91 4.03 7.99 18.44; H92 3.50 8.15 19.38; H93 3.63 7.10 17.95; H94 3.85 8.83 17.76; C95 6.08 10.55 18.55; N96 6.82 9.30 18.25; C97 8.20 9.34 18.78; H98 5.21 10.61 17.91; H99 6.73 11.40 18.34; H100 5.79 10.55 19.60; H101 8.69 8.38 18.60; H102 8.17 9.54 19.85; H103 8.75 10.13 18.27", "saddle 2": "Si50 5.82 7.82 14.76; O72 5.96 8.06 16.36; H73 6.58 9.98 17.19; Si82 5.66 7.78 18.08; C83 5.93 5.89 17.78; H84 7.02 5.82 17.79; H85 5.56 5.25 18.58; H86 5.55 5.52 16.83; C87 6.26 7.56 19.90; H88 7.26 7.14 19.99; H89 5.58 6.83 20.34; H90 6.22 8.45 20.54; C91 3.87 8.28 18.29; H92 3.69 8.73 19.27; H93 3.23 7.39 18.22; H94 3.57 9.01 17.53; C95 5.84 10.71 18.90; N96 6.56 9.67 18.15; C97 7.97 9.59 18.58; H98 4.85 10.85 18.46; H99 6.39 11.66 18.84; H100 5.74 10.42 19.95; H101 8.46 8.79 18.02; H102 8.01 9.37 19.64; H103 8.48 10.53 18.38", "the path's end": "Si50 5.80 7.73 14.62; O72 5.87 7.64 16.25; H73 5.68 11.40 17.85; Si82 5.86 7.69 17.90; C83 6.02 5.94 18.53; H84 7.07 5.61 18.54; H85 5.68 5.88 19.57; H86 5.43 5.23 17.95; C87 7.31 8.69 18.50; H88 8.21 8.09 18.50; H89 7.13 9.04 19.52; H90 7.47 9.57 17.88; C91 4.23 8.41 18.45; H92 4.28 8.71 19.50; H93 3.43 7.68 18.34; H94 3.98 9.30 17.86; C95 4.46 12.52 19.02; N96 5.67 11.74 18.80; C97 6.87 12.52 19.05; H98 3.58 11.89 18.85; H99 4.39 13.42 18.38; H100 4.43 12.85 20.06; H101 7.75 11.89 18.89; H102 6.89 12.84 20.10; H103 6.95 13.42 18.42"}, "run_times": ["search for the step's paths with the learned potential PET-MAD and D3(BJ) (103 atoms): 3,127 s on 16 vCPUs (AMD EPYC).", "first guesses at the step's saddles with the learned potential PET-MAD and D3(BJ) (103 atoms): 576 s on 16 vCPUs (AMD EPYC).", "searches for saddles and their ends with a learned potential, and not DFT, 3 runs (103 atoms): 10 to 71 s each on one shared H100.", "turning groups about their bonds, with no energies: 2 s on 4 vCPUs (AMD EPYC).", "relaxations with a learned potential, and not DFT, 2 runs (93 to 103 atoms): 22 to 32 s each on one shared H100.", "checks of the proposed structures with the learned potential PET-MAD and D3(BJ), 2 runs (103 atoms): 65 to 236 s each on 8 vCPUs (AMD EPYC).", "r²SCAN+rVV10 relaxation in our DFT code, with the learned potential PET-MAD choosing the steps, 10 runs (81 to 103 atoms): 56 to 82 s each on 16 vCPUs (AMD EPYC).", "r²SCAN+rVV10 single point in our DFT code, with a search for lower electronic states, 15 runs (81 to 103 atoms): 94 to 166 s each on 16 vCPUs (AMD EPYC, Intel Xeon).", "r²SCAN+rVV10 relaxation of a molecule in our DFT code, with the learned potential PET-MAD choosing the steps, 3 runs (10 to 22 atoms): 26 to 38 s each on 8 vCPUs (AMD EPYC).", "r²SCAN+rVV10 single point of a molecule in our DFT code, with a search for lower electronic states, 3 runs (10 to 22 atoms): 25 to 52 s each on 8 vCPUs (AMD EPYC).", "r²SCAN+rVV10 search for saddles and their ends in our DFT code, with the learned potential PET-MAD choosing the steps, 2 runs (103 atoms): 862 to 1,621 s each on 16 vCPUs (AMD EPYC).", "search for the lowest product with the learned potential PET-MAD and D3(BJ) (103 atoms): 593 s on 16 vCPUs (AMD EPYC).", "rev-vdW-DF2 single point of a molecule in our DFT code, with a search for lower electronic states, 2 runs (10 to 22 atoms): 20 to 30 s each on 8 vCPUs (AMD EPYC).", "RPBE single point of a molecule in our DFT code, with a search for lower electronic states, 2 runs (10 to 22 atoms): 13 to 18 s each on 8 vCPUs (AMD EPYC).", "HSE06-D3(BJ) single point of a molecule in our DFT code, with a search for lower electronic states (22 atoms): 15 s on one H200.", "ωB97M-V single point of a molecule in our DFT code, with a search for lower electronic states (22 atoms): 19 s on one H200.", "HSE06-D3(BJ) single point of a molecule in our DFT code, with a search for lower electronic states (10 atoms): 24 s on 8 vCPUs (AMD EPYC).", "ωB97M-V single point of a molecule in our DFT code, with a search for lower electronic states (10 atoms): 57 s on 8 vCPUs (AMD EPYC).", "rev-vdW-DF2 single point in our DFT code, with a search for lower electronic states (81 atoms): 56 s on 16 vCPUs (AMD EPYC).", "RPBE single point in our DFT code, with a search for lower electronic states (81 atoms): 43 s on 16 vCPUs (AMD EPYC).", "HSE06-D3(BJ) single point in our DFT code, with a search for lower electronic states (81 atoms): 18 s on one H200.", "ωB97M-V single point in our DFT code, with a search for lower electronic states (81 atoms): 42 s on one H200.", "rev-vdW-DF2 single points on 5 structures in our DFT code, with a search for lower electronic states (103 atoms): 421 s on 16 vCPUs (AMD EPYC).", "RPBE single points on 5 structures in our DFT code, with a search for lower electronic states (103 atoms): 264 s on 16 vCPUs (AMD EPYC).", "HSE06-D3(BJ) single points on 5 structures in our DFT code, with a search for lower electronic states (103 atoms): 74 s on one H200.", "ωB97M-V single points on 5 structures in our DFT code, with a search for lower electronic states (103 atoms): 251 s on one H200.", "r²SCAN+rVV10 force constants by finite differences in our DFT code, 6 runs (81 to 103 atoms): 198 to 843 s each on 16 vCPUs (AMD EPYC).", "r²SCAN+rVV10 force constants by finite differences in our DFT code, 2 runs (10 to 22 atoms): 73 to 278 s each on 8 vCPUs (AMD EPYC).", "single points of a molecule or a capped cluster in HSE06-D3(BJ), ωB97M-V, r²SCAN+rVV10, in a triple-zeta basis, in our DFT code, 8 runs (6 to 28 atoms): 8 to 62 s each on 8 vCPUs (AMD EPYC, Intel Xeon).", "CCSD(T) of a molecule or a capped cluster in a triple-zeta basis, with MP2 in a quadruple-zeta one, in our DFT code, 2 runs (6 to 10 atoms): 12 to 19 s each on 8 vCPUs (Intel Xeon).", "CCSD(T) of a molecule or a capped cluster in a triple-zeta basis, with MP2 in a quadruple-zeta one, in our DFT code, 6 runs (18 to 28 atoms): 57 to 377 s each on 16 vCPUs (AMD EPYC)."]}